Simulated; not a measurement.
{"formula": "V3CrIr4", "space_group": "Cmmm", "property": "orbital make-up of the electronic states", "method": {"name": "r²SCAN, with Löwdin's projections of the states", "program": "our DFT code", "known_error": "In our tests on 61 crystals, our DFT code and VASP agreed within 0.05 eV on a centre and 1 point on a share nine times in ten, but another choice of orbitals often changes a share by 10 to 60% of itself, and typically moves a centre by 0.1 eV, or by 0.3 for an early metal's d and 0.7 for a metal's p."}, "notes": ["Our DFT code projects the states on free atoms' orbitals, made orthogonal by Löwdin's method, and our own script averages over energy, so counts and shares are approximate.", "A shell's centre is the mean energy of the middle 80% of its filled states, over all its element's atoms, and its marks are the means around their 10% and 90% points. Its count includes its share of the bonds, so a formally empty shell has one too.", "Energies are from the Fermi level, and states are counted down to −12 eV, or −17 for V 3d and Cr 3d. A shell may have gaps between its marks, so its centre is a mean and needn't be a level. Weight in a distant band can pull a mark far out, and the centre too.", "Densities of states are of both spins, and are converged to about 5%, except beside narrow peaks and in dips. Those at the Fermi level are averaged over about 0.1 eV, so beside a steep edge they take in its tail.", "The rest of the states lies in shells that aren't named, such as most elements' outer s, or in no orbital, as between the atoms. Most metals' empty p shells aren't projected on, so their neighbours' counts and shares take in part of that weight.", "These states are calculated without spin–orbit coupling, which would split Ir 5d.", "The remaining notes are on the crystal's structure and ground state.", "r²SCAN puts the magnetic metals Cr, Fe and Co too low in energy beside many of their compounds, so one that has been made can seem unstable, most of all where that element is among its competing phases.", "r²SCAN can give a metal moments that are too large, or that the real one lacks, and can choose the wrong order."], "values": {"filled_shells": {"V 3d": {"electrons_per_atom": 3.8, "centre_eV": -2.4, "lower_mark_eV": -5.3, "upper_mark_eV": -0.4}, "Cr 3d": {"electrons_per_atom": 5.0, "centre_eV": -2.19, "lower_mark_eV": -5.1, "upper_mark_eV": -0.5}, "Ir 5d": {"electrons_per_atom": 7.9, "centre_eV": -3.59, "lower_mark_eV": -5.6, "upper_mark_eV": -1.2}}, "states_at_the_fermi_level_per_eV_per_atom": 0.71, "mean_states_per_eV_per_atom_in_ranges_from_the_fermi_level": {"−1.5 to 0 eV": 0.99, "−0.3 to 0 eV": 0.71, "0 to 0.3 eV": 0.69, "0 to 1.5 eV": 1.04}, "shares_at_the_fermi_level_percent": {"V 3d": 51, "Ir 5d": 25, "Cr 3d": 15, "the rest": 10}, "states_at_the_fermi_level_per_eV_per_atom_of_its_element": {"V 3d": 0.97, "Cr 3d": 0.85, "Ir 5d": 0.35}}, "structure": {"cell": {"a": 7.184, "b": 7.777, "c": 3.918}, "sites": [["V", "2a", 0, 0, 0], ["V", "4j", 0, 0.2755, 0.5], ["Cr", "2b", 0.5, 0, 0], ["Ir", "4e", 0.25, 0.25, 0], ["Ir", "4h", 0.2309, 0, 0.5]], "relaxed_in": "r²SCAN", "starting_structure": "a calculated one, made by putting other elements into a structure from the Materials Project or the Crystallography Open Database and relaxing it with the learned potential PET-OMat"}, "ground_state": {"method": "r²SCAN", "program": "our DFT code", "energy_above_hull_meV_per_atom": 24, "magnetic_order": "ferrimagnetic"}, "notes_on_the_results": {"notes": ["Within 1.5 eV of the Fermi level the density of states, per eV and atom and averaged over about 0.1 eV, is highest (1.46) at +1.40 eV. Within 1.5 eV of the Fermi level it is lowest (0.62) at +0.30 eV."]}, "run_times": {"this_property": ["Our DFT code, r²SCAN single point with density of states (8 atoms, 441 k-points, 2,873-point k-mesh for the density of states, spin-polarised): 64 s on 16 vCPUs (AMD EPYC)."]}}